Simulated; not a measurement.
{"step": "N–H → bare N + H on a nearby anion", "site": "a dangling bond on N, backed by two Ga and one Al", "place": "0.8 Å into the Al₀.₂₅Ga₀.₇₅N from interface 2, the N face, (000-1), of Al₀.₂₅Ga₀.₇₅N under Si₃N₄", "stack": "Si₃N₄ on the polar faces of Al₀.₂₅Ga₀.₇₅N", "series": ["the step X–H → bare X + H on a nearby anion (X is the site's own atom), at the dangling bonds in a stack of Si₃N₄ on the polar faces of Al₀.₂₅Ga₀.₇₅N"], "model": "The clean cell has 292 atoms and is 11.5 × 11.5 Å in the plane. It repeats 12 Å of Al₀.₂₅Ga₀.₇₅N and 11 Å of amorphous Si₃N₄, with no vacuum. In the plane the Al₀.₂₅Ga₀.₇₅N has r²SCAN's lattice constant of GaN (a = 3.184 Å). About a quarter of each plane's cations are Al, at random, but its band edges are an ordered alloy's. The film is one small network of about 3.0 g/cm³, which stands in for the glass. 10% of its atoms are H, which its band edges and permittivity leave out. Interface 1 has ten Ga–N and three Al–N bonds to the film. Interface 2 has seven N–Si bonds to the film, with three threefold N atoms left unbonded to it. Both faces' bonding was chosen by counting electrons, to fill every bond and to offset the crystal's polarisation. In r²SCAN the highest filled level, which lies mostly on N in the film, is 0.5 eV over the channel's valence edge. The cell has one twofold N atom, five fourfold N atoms and one fivefold Si atom. The cell has the bonds of a model of Si₃N₄ on the polar faces of GaN. That is one of 48 networks that were annealed by switching bonds under a model of springs, with 21 H atoms on chosen sorts of site. The learned potential PET-MAD relaxed the lowest, and r²SCAN chose among eight for a low energy, a clean gap, a small field in the channel and a usual density. The cell was aged until 47 anneals and pushes with PET-MAD proposed nothing that r²SCAN put 0.01 eV lower. r²SCAN then relaxed its atoms and its period. A real interface has many local structures, and this is only one.", "method": "Plane-wave PAW DFT in our DFT code, with waves that fade out about a cutoff of 510 eV and end at 561, the one k-point (¼, ¼, ¼) and 0.01 eV of Gaussian smearing. A model of springs sketched routes for this step, with its possible partners and the sides from which they meet. A learned potential followed those, and proposed 3 routes. The meta-GGA r²SCAN took a single point at each one's top, and relaxed the ends of the lowest 1, with all atoms free in a fixed lattice. It ran a climbing-image nudged elastic band of five inner images on 1 of them. The screened hybrid HSE06 then relaxed that route's ends and band again. The values in the double range-separated hybrid HISS are single points on HSE06's structures. The values in the GGA RPBE are single points on r²SCAN's structures. The periodic images of each stage's fitted dipole are removed by this study's own model of layered dielectrics. Every functional's start, top and end were solved with a search for lower electronic states. This is one step at one site of one model, and another mechanism can be lower. The energies have no vibrations, tunnelling or temperature.", "known_errors": "Against 10 measured activation energies of H₂'s reaction with dangling bonds and of the H's loss, with zero-point terms, HSE06 was 0.35 eV off on average (16% of their size). That missed our marks, but beat predicting no change between like cases. The others' mean misses were: HISS 0.36 eV (17%), r²SCAN 0.39 eV (18%). At the Si and Ge of a channel, its barriers counted from H₂ in the gas were on average 0.33 eV too low (21%), and its energies to free an H atom 0.48 eV too high (18%). Some of the measured barriers count from H₂ dissolved in the oxide, which could move that first error by 0.1 eV (6%) either way. Those are all in Si, SiGe, SiC or SiO₂, and no other material's, passivant's or step's energy was checked. In 162 cases drawn at random, a wider search from another seed found a top over 0.1 eV lower in r²SCAN for 11, by up to 1.05 eV (65% of its barrier). In 124 cases, VASP's r²SCAN barrier on the same structures differed by 0.01 eV on average (0.9%).", "conventions": "The reaction energy is the end's less the start's. Each is this route's own local minimum, with the reactants or the products side by side, and their lowest form can lie well under it. Atoms keep their numbers in the clean stack, but for added ones and the site's own H, which follow those, and z runs across the layers. Each near atom is given in one periodic image, so a bond may cross the cell's edge. An IAO charge is an atom's charge in our DFT code's intrinsic atomic orbitals.", "bonds_in_HSE06": {"broken": ["N6–H293"], "formed": ["N256–H293"]}, "barrier_eV": {"HSE06": 1.86, "HISS": 2.14, "r²SCAN": 1.72, "RPBE": 1.43}, "reverse_barrier_eV": {"HSE06": 0.92, "HISS": 1.2, "r²SCAN": 0.84, "RPBE": 0.5}, "reaction_energy_eV": {"HSE06": 0.94, "HISS": 0.95, "r²SCAN": 0.88, "RPBE": 0.93}, "agreement_of_the_functionals": {"spread_of_the_barrier": "0.71 eV, or 38% of HSE06's barrier", "all_give_the_reaction_energy_one_sign": true}, "paths": {"HSE06": {"distance_along_it_angstrom": [0.0, 0.47, 0.99, 1.48, 1.99, 2.66, 3.2], "uncorrected_energy_eV": [0.0, 0.09, 0.78, 1.87, 1.4, 1.06, 0.97], "lengths_angstrom": {"N6–H293": [1.02, 1.03, 1.06, 1.46, 2.07, 2.54, 2.87], "N256–H293": [2.72, 2.5, 1.96, 1.33, 1.05, 1.03, 1.02]}}, "r²SCAN": {"distance_along_it_angstrom": [0.0, 0.47, 0.97, 1.45, 1.98, 2.58, 3.16], "uncorrected_energy_eV": [0.0, 0.1, 0.75, 1.73, 1.3, 1.02, 0.91], "lengths_angstrom": {"N6–H293": [1.02, 1.03, 1.06, 1.46, 2.09, 2.5, 2.84], "N256–H293": [2.69, 2.47, 1.95, 1.33, 1.05, 1.03, 1.03]}}}, "hydrogen's_vibrations_in_r²SCAN": {"moving_atoms_with_all_others_held": ["H293"], "harmonic_modes_per_cm": {"start": [930, 959, 3274], "top": ["1460i", 1200, 1426], "end": [785, 1101, 3269]}, "zero_point_energy_to_add_eV": {"barrier": {"H": -0.157, "D": -0.111}, "reverse_barrier": {"H": -0.157, "D": -0.111}, "reaction_energy": {"H": 0.0, "D": 0.0}}}, "rates": {"about": "Estimates as (kT/h) exp(−barrier/kT), with any zero-point term above, and with no entropy or tunnelling. They are for atoms that already lie as at that end, so the supply of a reactant isn't in them. A barrier under 0.15 eV has none, nor has a path with no top between its ends, or an end that is held or that lies over a dip. The isotope ratio is from the harmonic partition functions of the modes above. An error of 0.1 eV is a factor of 18 at 125 °C, and of 6 at 400 °C.", "forward at 125 °C": {"log10_per_second": {"HSE06": -8.6, "HISS": -12.2, "r²SCAN": -6.9, "RPBE": -3.2}, "spread_in_decades": 9.0, "rate_over_that_with_D_for_every_moving_H": 4.1}, "forward at 400 °C": {"log10_per_second": {"HSE06": 0.4, "HISS": -1.7, "r²SCAN": 1.4, "RPBE": 3.6}, "spread_in_decades": 5.3, "rate_over_that_with_D_for_every_moving_H": 2.4}, "reverse at 125 °C": {"log10_per_second": {"HSE06": 3.3, "HISS": -0.3, "r²SCAN": 4.3, "RPBE": 8.6}, "spread_in_decades": 8.9, "rate_over_that_with_D_for_every_moving_H": 4.1}, "reverse at 400 °C": {"log10_per_second": {"HSE06": 7.4, "HISS": 5.3, "r²SCAN": 8.0, "RPBE": 10.6}, "spread_in_decades": 5.3, "rate_over_that_with_D_for_every_moving_H": 2.4}}, "electrons_in_HSE06": {"gap of Al₀.₂₅Ga₀.₇₅N, eV": 3.72, "start": {"iao_charges": {"H293": 0.31, "N6": -0.89, "N256": -1.09}}, "top": {"iao_charges": {"H293": 0.3, "N6": -0.93, "N256": -1.04}, "localised orbitals over the valence edge of Al₀.₂₅Ga₀.₇₅N": [{"eV": 0.07, "spin": "both", "filling": 1.0, "largest_shares": {"N6": 0.14, "N256": 0.09, "N270": 0.06, "N289": 0.05}}]}, "end": {"iao_charges": {"H293": 0.33, "N6": -1.01, "N256": -0.91}, "localised orbitals over the valence edge of Al₀.₂₅Ga₀.₇₅N": [{"eV": 0.68, "spin": "both", "filling": 1.0, "largest_shares": {"N1": 0.3, "N6": 0.24, "N37": 0.08}}]}}, "ends_in_HSE06": {"start": [{"atom": "H293", "bonds_angstrom": {"N6": 1.022}}, {"atom": "N6", "bonds_angstrom": {"H293": 1.022, "Al22": 1.91, "Ga24": 1.94, "Ga21": 1.952}, "bond_angles_degrees": [105.7, 106.0, 106.0, 110.8, 111.4, 116.2]}, {"atom": "N256", "bonds_angstrom": {"Si216": 1.803, "Si196": 1.835, "Si222": 1.863}, "bond_angles_degrees": [85.9, 114.9, 140.2]}], "end": [{"atom": "H293", "bonds_angstrom": {"N256": 1.023}}, {"atom": "N6", "bonds_angstrom": {"Al22": 1.826, "Ga24": 1.853, "Ga21": 1.867}, "bond_angles_degrees": [105.9, 112.6, 117.5]}, {"atom": "N256", "bonds_angstrom": {"H293": 1.023, "Si216": 1.908, "Si196": 1.97, "Si222": 1.997}, "bond_angles_degrees": [82.4, 107.1, 107.1, 107.9, 110.9, 136.4]}]}, "near_atoms_in_HSE06_angstrom": {"start": {"H293": [-0.38, -0.42, 0.56], "N256": [0.86, 0.79, -1.54], "N6": [-0.45, -0.41, 1.57], "Si196": [1.78, 1.73, -0.25], "Ga24": [1.33, 0.02, 2.22], "Si216": [-0.56, 0.96, -2.63], "Al22": [-1.74, 0.88, 2.15], "H176": [-2.13, -0.88, -1.71], "N175": [-1.58, -1.74, -1.66], "N12": [1.73, 1.77, 1.5], "Ga21": [-0.79, -2.26, 2.1], "H163": [2.7, -1.22, 0.63], "N263": [3.25, 1.05, -0.8], "Si222": [2.51, 0.64, -2.4], "N249": [1.35, 3.31, -0.72], "N265": [-0.17, -0.26, -3.87], "Si224": [-0.68, -1.83, -3.27], "N292": [-0.58, 2.69, -2.7], "N3": [-2.54, -2.68, 1.26], "Si220": [1.05, 3.1, -2.4], "N271": [2.62, -1.17, -2.94], "N268": [2.26, 2.31, -3.24], "N37": [-1.71, 0.76, 4.06]}, "top, those over 0.1 Å from the start": {"H293": [0.0, 0.0, 0.0], "N256": [0.48, 0.64, -1.07], "N6": [-0.38, -0.35, 1.36], "Si196": [1.68, 1.68, -0.2], "Si216": [-0.64, 0.92, -2.46], "Al22": [-1.66, 0.85, 2.07], "Ga21": [-0.73, -2.16, 1.97], "N263": [3.17, 0.98, -0.8], "Si222": [2.61, 0.58, -2.43], "N265": [-0.17, -0.24, -3.77], "N268": [2.16, 2.11, -3.19]}, "end, those over 0.1 Å from the start": {"H293": [0.67, -0.26, -1.05], "N256": [0.8, 0.67, -1.47], "Ga21": [-0.73, -2.18, 2.05]}}, "run_times": ["r²SCAN relaxation in our DFT code (292 atoms): 58 s on 16 vCPUs (AMD EPYC).", "r²SCAN single point with a search for lower states in our DFT code, 4 runs (292 atoms): 137 to 505 s each on 16 vCPUs (AMD EPYC, Intel Xeon).", "sketches of the reaction's routes from a model of springs: 5 s on 2 vCPUs (AMD EPYC).", "searches for saddles and their ends with a learned potential, and not DFT (292 atoms): 26 s on one shared H100.", "r²SCAN single point in our DFT code, 3 runs (292 atoms): 57 to 101 s each on 16 vCPUs (Intel Xeon).", "r²SCAN relaxation of a reaction's end in our DFT code, 2 runs (292 atoms): 136 to 401 s each on 16 vCPUs (Intel Xeon).", "r²SCAN elastic band in our DFT code (292 atoms): 836 s on 16 vCPUs (AMD EPYC).", "HSE06 relaxation in our DFT code (292 atoms): 342 s on 16 vCPUs (AMD EPYC).", "HSE06 single point with a search for lower states in our DFT code (292 atoms): 37 s on one H200.", "HSE06 relaxation of a reaction's end in our DFT code, 2 runs (292 atoms): 368 to 722 s each on 16 vCPUs (Intel Xeon).", "HSE06 elastic band in our DFT code (292 atoms): 2,331 s on 32 vCPUs (Intel Xeon).", "HSE06 single point with a search for lower states in our DFT code, 3 runs (292 atoms): 709 to 1,389 s each on 32 vCPUs (AMD EPYC, Intel Xeon).", "HISS single point with a search for lower states in our DFT code, 3 runs (292 atoms): 816 to 1,157 s each on 32 vCPUs (AMD EPYC, Intel Xeon).", "HISS single point with a search for lower states in our DFT code (292 atoms): 59 s on one H200.", "RPBE single point with a search for lower states in our DFT code, 4 runs (292 atoms): 109 to 191 s each on 16 vCPUs (AMD EPYC, Intel Xeon).", "r²SCAN displacements of hydrogen in our DFT code, 3 runs (292 atoms): 284 to 351 s each on 16 vCPUs (Intel Xeon)."]}